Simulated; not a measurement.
{"formula": "Zr8Rh3Cu", "space_group": "P4/mmm", "property": "orbital make-up of the electronic states", "method": {"name": "r²SCAN, with Löwdin's projections of the states", "program": "our DFT code", "known_error": "In our tests on 61 crystals, our DFT code and VASP agreed within 0.05 eV on a centre and 1 point on a share nine times in ten, but another choice of orbitals often changes a share by 10 to 60% of itself, and typically moves a centre by 0.1 eV, or by 0.3 for an early metal's d and 0.7 for a metal's p."}, "notes": ["Our DFT code projects the states on free atoms' orbitals, made orthogonal by Löwdin's method, and our own script averages over energy, so counts and shares are approximate.", "A shell's centre is the mean energy of the middle 80% of its filled states, over all its element's atoms, and its marks are the means around their 10% and 90% points. Its count includes its share of the bonds, so a formally empty shell has one too.", "Energies are from the Fermi level, and states are counted down to −12 eV, or −17 for Zr 4d. A shell may have gaps between its marks, so its centre is a mean and needn't be a level. Weight in a distant band can pull a mark far out, and the centre too.", "Densities of states are of both spins, and are converged to about 5%, except beside narrow peaks and in dips. Those at the Fermi level are averaged over about 0.1 eV, so beside a steep edge they take in its tail.", "The rest of the states lies in shells that aren't named, such as most elements' outer s, or in no orbital, as between the atoms. Most metals' empty p shells aren't projected on, so their neighbours' counts and shares take in part of that weight."], "values": {"filled_shells": {"Zr 4d": {"electrons_per_atom": 3.0, "centre_eV": -1.77, "lower_mark_eV": -3.9, "upper_mark_eV": -0.4}, "Rh 4d": {"electrons_per_atom": 8.3, "centre_eV": -3.03, "lower_mark_eV": -4.0, "upper_mark_eV": -1.4}, "Cu 3d": {"electrons_per_atom": 9.7, "centre_eV": -3.28, "lower_mark_eV": -3.7, "upper_mark_eV": -2.4}}, "states_at_the_fermi_level_per_eV_per_atom": 0.67, "mean_states_per_eV_per_atom_in_ranges_from_the_fermi_level": {"−1.5 to 0 eV": 1.0, "−0.3 to 0 eV": 0.76, "0 to 0.3 eV": 0.67, "0 to 1.5 eV": 0.88}, "shares_at_the_fermi_level_percent": {"Zr 4d": 59, "Rh 4d": 22, "Cu 3d": 1, "the rest": 18}, "states_at_the_fermi_level_per_eV_per_atom_of_its_element": {"Zr 4d": 0.59, "Rh 4d": 0.58, "Cu 3d": 0.11}}, "structure": {"cell": {"a": 3.289, "c": 21.455}, "sites": [["Zr", "2g", 0, 0, 0.1714], ["Zr", "2g", 0, 0, 0.3242], ["Zr", "2h", 0.5, 0.5, 0.0764], ["Zr", "2h", 0.5, 0.5, 0.4212], ["Rh", "1a", 0, 0, 0], ["Rh", "2h", 0.5, 0.5, 0.2474], ["Cu", "1b", 0, 0, 0.5]], "relaxed_in": "r²SCAN", "starting_structure": "a calculated one, made by putting other elements into a structure from the Materials Project or the Crystallography Open Database and relaxing it with the learned potential PET-OMat"}, "ground_state": {"method": "r²SCAN", "program": "our DFT code", "energy_above_hull_meV_per_atom": 13, "magnetic_order": "none"}, "notes_on_the_results": {"notes": ["Within 1.5 eV of the Fermi level the density of states, per eV and atom and averaged over about 0.1 eV, is highest (1.78) at −0.70 eV. It stays above half of that from −0.97 to −0.28 eV. Within 1.5 eV of the Fermi level it is lowest (0.58) at +0.45 eV."]}, "run_times": {"this_property": ["Our DFT code, r²SCAN single point with density of states (12 atoms, 363 k-points, 1,200-point k-mesh for the density of states): 26 s on 16 vCPUs (AMD EPYC)."]}}